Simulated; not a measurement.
{"formula": "Bi2NiTeO8", "space_group": "Cmmm", "property": "orbital make-up of the electronic states", "method": {"name": "r²SCAN+U (U = 2.4 eV on Ni), with Löwdin's projections of the states", "program": "our DFT code", "known_error": "In our tests on eleven compounds of Cr to Ni, VASP's U, which acts on other orbitals than our DFT code's, gave the d states 1 to 9 points more of the valence edge, in one made the lowest empty state another band's, and moved the d states' centre up by up to 0.4 eV and the anion's p down by up to 0.6 in the five where those were compared, while another choice of orbitals often changes a share by 10 to 60% of itself."}, "notes": ["Our DFT code projects the states on free atoms' orbitals, made orthogonal by Löwdin's method, and our own script averages over energy, so counts and shares are approximate.", "A shell's centre is the mean energy of the middle 80% of its filled states, over all its element's atoms, and its marks are the means around their 10% and 90% points. Its count includes its share of the bonds, so a formally empty shell has one too.", "What a shell has below the lowest energy that is counted, as in the 2s bands of N, O and F, is left out, so its count can be short.", "Energies are from the Fermi level, and states are counted down to −12 eV, or −17 for Bi 6s and Te 5s. A shell may have gaps between its marks, so its centre is a mean and needn't be a level. Weight in a distant band can pull a mark far out, and the centre too.", "The U lowers the filled states of the shell that it acts on and raises the empty ones, so these figures depend on its size.", "Densities of states are of both spins, and are converged to about 5%, except beside narrow peaks and in dips. Those at the Fermi level are averaged over about 0.1 eV, so beside a steep edge they take in its tail.", "The rest of the states lies in shells that aren't named, such as most elements' outer s, or in no orbital, as between the atoms. Most metals' empty p shells aren't projected on, so their neighbours' counts and shares take in part of that weight.", "These states are calculated without spin–orbit coupling, which would split Bi 6p and Te 5p.", "The remaining notes are on the crystal's structure and ground state.", "r²SCAN+U can choose the wrong magnetic order, or give one to a crystal that really has none."], "caution": "The crystal's structure or ground state is in some doubt; see the notes after the results.", "structure": {"cell": {"a": 6.802, "b": 6.958, "c": 6.695}, "sites": [["Bi", "4k", 0, 0, 0.2434], ["Ni", "2b", 0.5, 0, 0], ["Te", "2c", 0.5, 0, 0.5], ["O", "4g", 0.2067, 0, 0], ["O", "4h", 0.2146, 0, 0.5], ["O", "8n", 0, 0.3202, 0.2769]], "relaxed_in": "r²SCAN+U (U = 2.4 eV on Ni)", "starting_structure": "a calculated one from the Alexandria database"}, "values": {"filled_shells": {"Bi 6s": {"electrons_per_atom": 1.5, "centre_eV": -8.99, "lower_mark_eV": -11.5, "upper_mark_eV": -0.7}, "Bi 6p": {"electrons_per_atom": 1.1, "centre_eV": -5.35, "lower_mark_eV": -7.5, "upper_mark_eV": -3.1}, "Ni 3d": {"electrons_per_atom": 8.2, "centre_eV": -3.82, "lower_mark_eV": -6.0, "upper_mark_eV": -2.0}, "Te 5s": {"electrons_per_atom": 0.7, "centre_eV": -10.86, "lower_mark_eV": -12.3, "upper_mark_eV": -6.9}, "Te 5p": {"electrons_per_atom": 1.3, "centre_eV": -6.6, "lower_mark_eV": -8.3, "upper_mark_eV": -4.2}, "O 2p": {"electrons_per_atom": 5.0, "centre_eV": -3.73, "lower_mark_eV": -7.2, "upper_mark_eV": -1.8}}, "states_at_the_fermi_level_per_eV_per_atom": 0.2, "mean_states_per_eV_per_atom_in_ranges_from_the_fermi_level": {"−1.5 to 0 eV": 0.11, "−0.3 to 0 eV": 0.2, "0 to 0.3 eV": 0.21, "0 to 1.5 eV": 0.11}, "shares_at_the_fermi_level_percent": {"O 2p": 63, "Bi 6s": 26, "Ni 3d": 3, "Te 5p": 1, "Bi 6p": 1, "Te 5s": 1, "the rest": 5}, "states_at_the_fermi_level_per_eV_per_atom_of_its_element": {"Bi 6s": 0.32, "Bi 6p": 0.014, "Ni 3d": 0.064, "Te 5s": 0.013, "Te 5p": 0.036, "O 2p": 0.19}}, "ground_state": {"method": "r²SCAN+U", "program": "our DFT code", "energy_above_hull_meV_per_atom": 118, "magnetic_order": "antiferromagnetic", "kind_of_order_is_decided_in_this_method": false}, "notes_on_the_results": {"notes": ["Within 1.5 eV of the Fermi level the density of states, per eV and atom and averaged over about 0.1 eV, is highest (0.23) at +0.15 eV. It stays above half of that from −0.62 to +0.78 eV. Within 1.5 eV of the Fermi level it is lowest (0.000) at +1.45 eV.", "The remaining notes are on the crystal's structure and ground state.", "The magnetic order is undecided, since the lowest states are too close to rank with confidence.", "The electrons with a U may settle in several states, and this is the lowest that a search found in this cell.", "The crystal comes out as a metal with its U, which suits insulators: a U favours moments, and an order of charges or orbitals that would open a gap can be missed."]}, "run_times": {"this_property": ["Our DFT code, r²SCAN+U single point with density of states (24 atoms, 168 k-points, 980-point k-mesh for the density of states, spin-polarised): 4.2 min on 16 vCPUs (AMD EPYC)."]}}